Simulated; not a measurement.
{"material": "Fm-3m LaMg₃(111) on P-3m1 Ta₂C(0001)", "family": "joints between two conductors", "design": {"substrate": "Ta2C", "film": "LaMg3", "fit": 1}, "method": "One abrupt interface between two stoichiometric slabs in vacuum, at 0 K, with the film strained to the substrate. Each crystal was relaxed beforehand in r²SCAN+rVV10 in VASP. The learned potential PET-MAD ranked its faces and endings, and with D3 chose the arrangement, and but for a ferromagnet set the film's thinning and inner displacements and each slab's far face, which DFT holds as they are. r²SCAN+rVV10 in our DFT code (PAW, 480 eV, dipole correction) relaxed up to 6 Å on each side of the interface, and the same atoms of each slab alone, for up to three pairs of endings. The values are those of the pair with the highest work of separation less what its two cuts cost in the potential.", "check_against_measurements": {"summary": "The works were compared with published values for 30 pairs. The 6 pairs of solid elements, whose values rest on estimated surface energies, were 0.27 J/m² off (root mean square), but the 24 of a metal on a carbide, nitride or boride, mostly measured as liquid drops and then raised by 28% (the median by which the solid metals' calculated surface energies exceed their liquids' measured surface tensions), were 1.3 J/m² too high on average, and their differences hardly beat predicting none (1.15 against 1.26 J/m²). The work functions of 41 faces, nearly all of elements, were 0.31 eV off, and 0.11 eV too low on average. Works between other compounds, and the distance, are unchecked. About a fifth of the library was added after this comparison: most of its magnets, ordered alloys and semimetals, every crystal of over 24 atoms, and those with Pr, Nd or a noble gas.", "properties": {"work of separation": {"bar": "missed, with an error in a change of 1.18 J/m², against a bar of 0.45 and 1.44 for predicting no change", "least_change_taken_as_resolved": "1.45 J/m²"}, "contact potential": {"bar": "missed, with an error in a change of 0.41 eV, against a bar of 0.30 and 0.82 for predicting no change", "least_change_taken_as_resolved": "0.45 eV"}}}, "known_limit": "Where a line on other endings gives only their values, their warnings weren't printed. Such an ending may have a field, charge in its bands, next to no gap or rearranged atoms, as about half of those in a test of junctions did.", "warnings": ["Nothing tests whether the two crystals would react, or whether this interface could be grown. Other faces, endings or oxygen contents can give very different values."], "caution": "Some of these results are doubtful; see the notes after them.", "substrate": {"formula": "Ta2C", "space_group": "P-3m1", "lattice_lengths_A": [3.103, 3.103, 4.935], "face": "(0001)", "cells_in_the_ending": 1, "outer_planes_before_relaxing": "Ta, C at 1.3 Å, Ta at 2.5 Å", "bare_work_function_eV": 5.05}, "film": {"formula": "LaMg3", "space_group": "Fm-3m", "lattice_lengths_A": [7.47, 7.47, 7.47], "face": "(111)", "cells_in_the_ending": 1, "outer_planes_before_relaxing": "Mg, La at 1.1 Å, Mg at 2.2 Å", "bare_work_function_eV": 3.67}, "fit": "1 cell of LaMg₃(111) on 3 of Ta₂C(0001), with [1-10] along [1-100], in 25.0 Å² and 39 atoms; the film is strained by +1.7% and +1.7% in the plane and −0.5% along its normal", "values": {"work_of_separation_J_per_m2": 2.95, "shortest_distance_across_A": 2.89, "contact_potential_eV": -1.38}, "standard_errors": {}, "definitions": {"work_of_separation_J_per_m2": "The energy to part the interface into two relaxed slabs, with the film still strained.", "shortest_distance_across_A": "The shortest distance between an atom of the substrate and one of the film.", "contact_potential_eV": "The film's work function less the substrate's, on the bare faces that join."}, "search": ["the learned potential PET-MAD, with D3's dispersion, relaxed 30 placings of 3 pairs of endings, and has a work of separation of 3.33 J/m² for this one", "Ta₂C ends, before relaxing and in one cell of its face, in Ta, C at 1.3 Å, Ta at 2.5 Å", "LaMg₃ ends, before relaxing and in one cell of its face, in Mg, La at 1.1 Å, Mg at 2.2 Å"], "other_endings": ["in the same DFT with LaMg₃ ending in Mg, Mg at 1.1 Å, Mg at 2.2 Å, which ranks 0.25 J/m² behind: contact potential −2.23 eV and work of separation 2.71 J/m²", "in the same DFT with LaMg₃ ending in La, Mg at 1.1 Å, Mg at 2.2 Å, which ranks 0.60 J/m² behind: contact potential −2.58 eV and work of separation 2.36 J/m²"], "bonding": "shortest distance across 2.89 Å (Mg–Ta, the film's atom first); contacts within 1.17 times their covalent radii and 0.7 Å of both atoms' shortest: Mg–Ta 24.0 per nm² at 2.89–3.06 Å, La–Ta 12.0 per nm² at 3.55–3.57 Å", "structure": {"cell_A": [[0.0, 5.374, 0.0], [-4.654, -2.687, 0.0], [0.0, 0.0, 38.4]], "symbols": "Ta C Ta Ta C Ta Ta C Ta Ta C Ta Ta C Ta Ta C Ta Ta C Ta Ta C Ta Ta C Ta Mg Mg La Mg Mg Mg La Mg Mg Mg La Mg", "substrate_atoms": 27, "positions_from_the_learned_potential_A": [[-1.55, 0.9, 6.51], [-3.1, 0.0, 7.78], [-3.1, 1.8, 9.02], [-1.55, 0.9, 11.44], [-3.1, -0.0, 12.69], [-3.1, 1.79, 13.94], [-1.55, 0.89, 16.36], [-3.1, -0.01, 17.62], [-3.1, 1.77, 18.86], [-3.1, -1.79, 6.51], [-4.65, -2.68, 7.78], [-4.65, -0.89, 9.02], [-3.1, -1.79, 11.44], [0.0, 0.0, 12.69], [0.0, 1.79, 13.94], [-3.1, 3.58, 16.36], [-4.64, 2.68, 17.62], [-0.01, 1.79, 18.86], [-4.65, 0.9, 6.51], [-1.55, 2.69, 7.78], [-1.55, -0.89, 9.02], [0.0, 3.58, 11.44], [-1.55, 2.69, 12.69], [-1.55, 4.48, 13.94], [-4.65, 0.89, 16.36], [-1.55, 2.69, 17.62], [-1.53, 4.48, 18.87], [-4.63, 0.87, 31.89], [-1.52, 0.87, 31.29], [-3.08, 3.56, 30.16], [-4.63, 0.87, 28.97], [-1.53, 0.87, 27.99], [-3.08, 3.56, 26.88], [-4.63, 0.88, 25.83], [-1.53, 0.87, 25.1], [-3.08, 3.56, 23.96], [-4.64, 0.88, 21.32], [-1.54, 0.87, 21.95], [-3.09, 3.56, 21.11]], "relaxed_positions_A": [[-1.55, 0.9, 6.51], [-3.1, 0.0, 7.78], [-3.1, 1.8, 9.02], [-1.55, 0.9, 11.44], [-3.1, 0.0, 12.69], [-3.1, 1.79, 13.94], [-1.55, 0.89, 16.39], [-3.1, -0.01, 17.63], [-3.12, 1.78, 18.87], [-3.1, -1.79, 6.51], [-4.65, -2.68, 7.78], [-4.65, -0.89, 9.02], [-3.1, -1.79, 11.44], [0.0, 0.0, 12.69], [0.0, 1.79, 13.94], [-3.1, 3.58, 16.39], [-4.65, 2.69, 17.64], [-0.0, 1.81, 18.88], [-4.65, 0.9, 6.51], [-1.55, 2.69, 7.78], [-1.55, -0.89, 9.02], [0.0, 3.58, 11.44], [-1.55, 2.69, 12.69], [-1.55, 4.48, 13.94], [-4.66, 0.89, 16.38], [-1.56, 2.68, 17.64], [-1.54, 4.47, 18.88], [-4.63, 0.88, 32.03], [-1.53, 0.88, 31.43], [-3.08, 3.57, 30.3], [-4.63, 0.88, 29.12], [-1.53, 0.88, 28.13], [-3.08, 3.57, 27.02], [-4.63, 0.89, 25.97], [-1.53, 0.89, 25.15], [-3.08, 3.56, 24.03], [-4.64, 0.89, 21.36], [-1.53, 0.88, 21.95], [-3.09, 3.57, 21.15]], "largest_force_eV_per_A": 0.019}, "notes_on_the_results": {"warnings": ["The interface has rearranged, moving an atom of Mg in LaMg₃ by 1.4 Å. The work includes that, and another search could end elsewhere."]}, "run_times": ["structure search with the learned potential PET-MAD and D3 (39 atoms): 105 s on 16 vCPUs (AMD EPYC).", "r²SCAN+rVV10 relaxation of a slab in our DFT code, 7 runs (12 to 39 atoms): 16 to 121 s each on 16 vCPUs (AMD EPYC, Intel Xeon).", "r²SCAN+rVV10 single point of a slab in our DFT code, 7 runs (12 to 39 atoms): 12 to 81 s each on 16 vCPUs (AMD EPYC, Intel Xeon)."]}